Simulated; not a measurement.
{"formula": "Zr6Rh7Al16", "space_group": "Fm-3m", "property": "relaxed structure and formation energy", "method": {"name": "r²SCAN", "program": "dft", "known_error": "On alloys and other crystals with few anions or none in our tests, it missed measured formation enthalpies by 0.05 eV per atom and volumes by 1.5% on average. Its competing phases and elements may have used one too. Put on one zero, their energies agreed within 0.13 meV per atom in nine of ten, but about one magnetic run in fifty ended in another state."}, "notes": ["A learned potential took the relaxation's first steps, and DFT finished it. No distortion of lower symmetry was looked for, except any that an order of spins or orbitals brings, so the crystal may be unstable against one.", "The hull is built from a list of measured and predicted phases of these elements, in the same method. Most of those were relaxed by a learned potential and then loosely by DFT, which in a few left the potential's cell as it was.", "In our tests the cohesive energies of 22 transition metals missed by 0.4 eV per atom on average, and a compound carries its elements' errors in proportion.", "The states at the Fermi level are averaged over about 0.1 eV.", "A label such as Rh1 counts that element's sites, in the structure's order.", "The formation energy is relative to ω-Zr (lower in r²SCAN than its usual form), fcc Rh and fcc Al.", "Our list of phases has no other structure of this formula, so none was compared."], "caution": "Some of these results are doubtful; see the notes after them.", "values": {"formation_energy_eV_per_atom": -0.901, "energy_above_hull_meV_per_atom": 0, "cohesive_energy_eV_per_atom": 5.37, "band_gap_eV": 0.0, "states_at_fermi_level_per_eV_per_atom": 0.49, "unenhanced_sommerfeld_coefficient_mJ_per_K2_per_mol_of_atoms": 1.15, "density_g_per_cm3": 6.11, "volume_Å3_per_atom": 15.94, "magnetic_order": "ferromagnetic", "kind_of_order_is_decided_in_this_method": true, "net_moment_μB_per_formula_unit": 2.44, "dimensions_of_bonding": 3, "is_polar": false, "nearest_neighbours_Å": {"Rh–Al": 2.51, "Zr–Al": 2.87}, "neighbours": {"Zr": "8 Al (4 at 2.87 and 4 at 3.13 Å), 4 Rh at 3.16 Å and 4 Zr at 3.29 Å", "Rh1": "8 Al at 2.54 Å [cube]", "Rh2": "8 Al (4 at 2.51 and 4 at 2.70 Å) and 4 Zr at 3.16 Å [icosahedron]", "Al1": "4 Rh (1 at 2.54 and 3 at 2.70 Å), 6 Al (3 at 2.76 and 3 at 2.93 Å) and 3 Zr at 3.13 Å", "Al2": "3 Rh at 2.51 Å, 6 Al (3 at 2.76 and 3 at 2.97 Å) and 3 Zr at 2.87 Å [icosahedron]"}, "lowest_mixture_of_other_formulas": [{"formula": "Zr2RhAl3", "space_group": "P6_3/mmc", "share_of_atoms": 0.466, "formation_energy_eV_per_atom": -0.794, "structure_is_from": "Alexandria"}, {"formula": "Zr2Rh3Al9", "space_group": "C2/c", "share_of_atoms": 0.362, "formation_energy_eV_per_atom": -0.866, "structure_is_from": "Alexandria"}, {"formula": "RhAl", "space_group": "Pm-3m", "share_of_atoms": 0.172, "formation_energy_eV_per_atom": -1.167, "structure_is_from": "the Materials Project"}], "energy_above_that_mixture_meV_per_atom": -17}, "structure": {"cell": {"a": 12.273}, "sites": [["Zr", "24e", 0.3102, 0, 0], ["Rh", "4a", 0, 0, 0], ["Rh", "24d", 0, 0.25, 0.25], ["Al", "32f", 0.1195, 0.1195, 0.1195], ["Al", "32f", 0.3355, 0.3355, 0.3355]], "relaxed_in": "r²SCAN", "before_relaxation": {"source": "a calculated one from the Materials Project", "space_group": "Fm-3m", "cell": {"a": 12.377}, "sites": [["Zr", "24e", 0.3101, 0, 0], ["Rh", "4a", 0, 0, 0], ["Rh", "24d", 0, 0.25, 0.25], ["Al", "32f", 0.1199, 0.1199, 0.1199], ["Al", "32f", 0.3371, 0.3371, 0.3371]]}}, "notes_on_the_results": {"notes": ["The relaxed crystal is itself among the listed phases, one from the Materials Project, and the Materials Project or the COD lists a sample in its space group.", "DFT often gives a metal weak moments that the real one lacks, so this one's may not be real."]}, "run_times": {"relaxation_and_ground_state": ["The learned potential PET-MAD, first guess at the structure, which DFT may not use (29 atoms): 14 s on 4 vCPUs (Intel Xeon).", "r²SCAN single point, 3 runs (29 atoms): from 10 s (4×4×4 k-mesh, light settings) to 21 s (4×4×4 k-mesh, spin-polarised, light settings) on 4 vCPUs (AMD EPYC), summing to 49 s.", "r²SCAN single point, 11 runs: from 7 s (29 atoms, 6×6×6 k-mesh) to 53 s (29 atoms, 4×4×4 k-mesh, spin-polarised, light settings) on 16 vCPUs (AMD EPYC), summing to 5.5 min.", "r²SCAN relaxation (29 atoms, 5×5×5 k-mesh, spin-polarised, 5 steps): 25 s on 16 vCPUs (AMD EPYC).", "r²SCAN single point with band energies (29 atoms, 6×6×6 k-mesh, bands at 29 k-points, spin-polarised): 25 s on 16 vCPUs (AMD EPYC).", "Together these used 1.8 vCPU-hours."]}}